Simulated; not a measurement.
{"formula": "CaPd2O4", "space_group": "I4_1/a", "property": "Bader charges", "method": {"name": "r²SCAN, with Bader's analysis of the density", "program": "our DFT code", "known_error": "In our tests on over 100 crystals, our DFT code's and VASP's mean charges of an element differed by 0.01 e in the median, and by about 0.3 e at most, in perchlorates, where our DFT code's match a calculation with all the electrons."}, "notes": ["A Bader charge is not an oxidation state: in a salt it's usually smaller, and in an alloy it also counts how the atoms share the space.", "Our own script averages the atoms' charges, and gives any maximum of the density on a bond between two like atoms of a non-metal or metalloid to those atoms.", "Electrons between the atoms, as in an electride, count as an atom's unless the density has a maximum there.", "The remaining notes are on the crystal's structure and ground state.", "Without a U, r²SCAN can turn an insulating oxide or halide with moments into a metal.", "r²SCAN can give a metal moments that are too large, or that the real one lacks, and can choose the wrong order."], "values": {"mean_charges_e": {"Ca": 1.63, "Pd": 1.14, "O": -0.98}, "mean_basin_volumes_Å3": {"Ca": 11.3, "Pd": 13.2, "O": 11.8}}, "structure": {"origin_choice": 2, "cell": {"a": 5.777, "c": 10.182}, "sites": [["Ca", "4a", 0, 0.25, 0.125], ["Pd", "8d", 0, 0, 0.5], ["O", "16f", 0.153, 0.0446, 0.3285]], "relaxed_in": "r²SCAN", "starting_structure": "a calculated one from the Alexandria database"}, "ground_state": {"method": "r²SCAN", "program": "our DFT code", "energy_above_hull_meV_per_atom": 90, "magnetic_order": "ferromagnetic"}, "run_times": {"this_property": ["Our DFT code, r²SCAN single point with Bader charges (14 atoms, 576 k-points, spin-polarised): 27 s on 16 vCPUs (Intel Xeon)."]}}